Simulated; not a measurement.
{"formula": "K8SnSb4", "space_group": "Fd-3m", "property": "Bader charges", "method": {"name": "r²SCAN+rVV10, with Bader's analysis of the density", "program": "our DFT code", "known_error": "In our tests on over 100 crystals, our DFT code's and VASP's mean charges of an element differed by 0.01 e in the median, and by about 0.3 e at most, in perchlorates, where our DFT code's match a calculation with all the electrons."}, "notes": ["A Bader charge is not an oxidation state: in a salt it's usually smaller, and in an alloy it also counts how the atoms share the space.", "Our own script averages the atoms' charges, and gives any maximum of the density on a bond between two like atoms of a non-metal or metalloid to those atoms.", "The values leave out spin–orbit coupling.", "The remaining notes are on the crystal's structure and ground state.", "With spin–orbit coupling a gap in r²SCAN+rVV10 is usually too narrow, so it needn't be nearer the real one than the gap without."], "caution": "The crystal's structure or ground state is in some doubt; see the notes after the results.", "structure": {"origin_choice": 2, "cell": {"a": 16.224}, "sites": [["K", "16c", 0, 0, 0], ["K", "48f", 0.3986, 0.125, 0.125], ["Sn", "8a", 0.125, 0.125, 0.125], ["Sb", "32e", 0.2283, 0.2283, 0.2283]], "relaxed_in": "r²SCAN+rVV10", "starting_structure": "a measured one from the Crystallography Open Database"}, "values": {"mean_charges_e": {"K": 0.73, "Sn": 0.21, "Sb": -1.52}, "mean_basin_volumes_Å3": {"K": 24.9, "Sn": 28.1, "Sb": 63.6}}, "ground_state": {"method": "r²SCAN+rVV10", "program": "our DFT code", "energy_above_hull_meV_per_atom": 0, "magnetic_order": "none"}, "notes_on_the_results": {"notes": ["The basins leave out 10% of the cell, where the density is under 0.001 electrons per bohr³.", "The remaining notes are on the crystal's structure and ground state.", "The ground state's band edges weren't searched for again with spin–orbit coupling, so its gap with that may be too wide.", "In r²SCAN+rVV10, a gap as narrow as this crystal's is often half the real one, or less."]}, "run_times": {"this_property": ["Our DFT code, r²SCAN+rVV10 single point with Bader charges (26 atoms, 4×4×4 k-mesh): 25 s on 16 vCPUs (AMD EPYC)."]}}